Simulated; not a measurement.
{"formula": "Ba4Ag3Ge20", "space_group": "Pm-3n", "property": "relaxed structure and ground state", "method": {"name": "vdW-DF3-opt2", "program": "VASP 6.6.1", "in_general": "The crystal is relaxed with density functional theory in VASP, a plane-wave PAW code, using vdW-DF3-opt2, a nonlocal van der Waals functional, with spin. DFT starts from a learned potential's guess (PET-MAD or PET-OMat) where that lies near the starting structure, and from the starting structure too where the guess goes far. A few collinear magnetic orders are tried wherever a moment survives, and the relaxation keeps the starting symmetry unless such an order lowers it. All this is at 0 K, for perfectly ordered crystals, without zero-point energy, spin–orbit coupling or a Hubbard U. VASP gives the energies, forces and stresses, and our own optimiser moves the atoms and the cell, with the stress corrected for the finite cutoff."}, "structure": {"cell": {"a": 10.885}, "sites": [["Ba", "2a", 0, 0, 0], ["Ba", "6c", 0.25, 0, 0.5], ["Ag", "6d", 0.25, 0.5, 0], ["Ge", "16i", 0.183, 0.183, 0.183], ["Ge", "24k", 0, 0.1153, 0.3082]], "relaxed_in": "vdW-DF3-opt2", "starting_structure": "a calculated one from the Materials Project", "before_relaxation": {"space_group": "Pm-3n", "cell": {"a": 11.02}, "sites": [["Ba", "2a", 0, 0, 0], ["Ba", "6c", 0.25, 0, 0.5], ["Ag", "6d", 0.25, 0.5, 0], ["Ge", "16i", 0.1829, 0.1829, 0.1829], ["Ge", "24k", 0, 0.1152, 0.3073]]}}, "values": {"volume_Å3_per_atom": 23.88, "density_g_per_cm3": 5.99, "formation_energy_eV_per_atom": -0.296, "band_gap_eV": 0.0, "magnetic_order": "none"}, "notes_on_the_results": {"notes": ["Relaxed Ba₄Ag₃Ge₂₀: space group Pm-3n, 54 atoms in the primitive cell, 23.88 Å³ per atom, 5.99 g/cm³", "Neighbours: Ba1 has 20 Ge (8 at 3.45 and 12 at 3.58 Å). Ba2 has 20 Ge (8 at 3.65, 8 at 4.05 and 4 at 4.23 Å) and 4 Ag at 3.85 Å. Ag has 4 Ge at 2.55 Å and 4 Ba at 3.85 Å. Ge1 has 4 Ge (3 at 2.52 and 1 at 2.53 Å), 4 Ba (1 at 3.45 and 3 at 4.05 Å) and 3 Ag at 4.05 Å [9 more Ge at 3.98 to 4.09 Å]. Ge2 has 3 Ge (1 at 2.51 and 2 at 2.52 Å), 1 Ag at 2.55 Å and 4 Ba (1 at 3.58, 2 at 3.65 and 1 at 4.23 Å) [11 more Ge at 4.05 to 4.17 Å].", "Formation energy: −0.296 eV per atom, from bcc Ba (space group Im-3m), fcc Ag (space group Fm-3m) and Ge (space group Fd-3m).", "Magnetism: no moments survive from a start with parallel spins.", "Band gap (vdW-DF3-opt2): none, so it is a metal. The density of states at the Fermi level, averaged over about 0.1 eV, is 0.30 per eV per atom."]}, "run_times": {"this_calculation": ["The learned potential PET-MAD, first guess at the structure, which DFT may not use (54 atoms): 9 s on 4 vCPUs (AMD EPYC).", "VASP, vdW-DF3-opt2 single point, 2 runs (54 atoms): 7.5 min (4 k-points, spin-polarised, light settings) and 19 min (54 k-points) on 32 vCPUs (AMD EPYC).", "The learned potential PET-OMat, finite-difference Hessian to precondition DFT's relaxation (54 atoms): 11 s on 4 vCPUs (AMD EPYC).", "VASP, vdW-DF3-opt2 relaxation (54 atoms, 3×3×3 k-mesh, 8 steps): 55 min on 32 vCPUs (AMD EPYC).", "VASP, vdW-DF3-opt2 single point with band energies (54 atoms, 54 k-points, bands at 26 k-points): 75 min on 32 vCPUs (AMD EPYC).", "Together these used 83 vCPU-hours."]}}